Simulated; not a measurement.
{"formula": "Zr2PdAl6", "space_group": "P-3m1", "property": "optical response and colour of a metal", "method": {"name": "r²SCAN", "program": "dft", "known_error": "In our tests on 21 metals, its reflectance near 633 nm missed the measured one by 4 percentage points in the median, but by 19 to 28 in copper, TiN and AuAl₂, and in an earlier test by 38 in VN."}, "notes": ["The spectrum is that of independent particles, without local fields or spin–orbit coupling. The free electrons' damping isn't calculated, but taken as 0.1 eV. The transitions between bands are smeared by 0.1 eV, and their lifetimes, which would smooth peaks and dips, are left out.", "A reflectance is a flat surface's at normal incidence, and the colour is that of its mirror reflection in daylight. They and ε are means over polarisations. The film is free-standing and has that mean ε, and the sunlight is AM1.5G. The sphere is far smaller than the wavelength, and a value for a range is a mean over photon energy.", "The lowest plasmon is taken as the first energy at which ε₁ rises through zero with an ε₂ under 2, or under 5 if that zero is sharp. The strongest peak of energy loss can lie far higher. Over 8 eV ε₁ often grazes zero, so the plasmon can be many eV wide, and another zero could have counted. Its energy hasn't been tested against measurement."], "values": {"unscreened_plasma_energy_of_free_electrons_eV": 3.13, "least_unscreened_plasma_energy_over_polarisations_eV": 2.82, "polarisation_of_plasmon_and_onset": "along c", "lowest_plasmon_eV": 16.81, "interband_onset_eV": null, "reflectance_percent": {"450 nm": 53, "550 nm": 54, "633 nm": 56, "650 nm": 57}, "permittivity_at_633_nm": {"ε1": 0.89, "ε2": 24}, "interband_ε2": {"0.5 eV": 65, "0.75 eV": 50, "1 eV": 43, "1.25 eV": 35, "1.5 eV": 31, "2 eV": 24, "3 eV": 19, "5 eV": 11}, "colour_CIELAB": {"L*": 79, "a*": 2, "b*": 2, "C*": 2}, "sunlight_absorbed_by_an_opaque_piece_percent": 41, "daylight_through_a_10_nm_film_percent": 20, "width_of_hyperbolic_range_eV": 0.0, "absorption_of_a_small_sphere_in_water_um2_per_um3": {"400 to 700 nm": 12, "700 to 1350 nm": 4.2}, "mean_interband_ε2_from_800_to_2500_nm": 43}, "structure": {"cell": {"a": 5.638, "c": 5.597}, "sites": [["Zr", "2d", "1/3", "2/3", 0.1313], ["Pd", "1a", 0, 0, 0], ["Al", "6i", 0.1768, 0.8232, 0.6811]], "relaxed_in": "r²SCAN", "starting_structure": "a calculated one from the Alexandria database"}, "ground_state": {"method": "r²SCAN", "program": "dft", "energy_above_hull_meV_per_atom": 85, "magnetic_order": "none"}, "notes_on_the_results": {"notes": ["The free electrons' plasma energy is 3.13 eV (2.8 across c and 3.7 along c). The plasmon is given for light polarised along c, where the crystal conducts best. That polarisation's ε₁ first rises through zero at 0.54 eV, but with an ε₂ of 43 that is too damped to count as a plasmon. The lowest zero that is sharp, or has little loss, is the plasmon at 16.81 eV.", "For light polarised along c, the ε₂ of the transitions between bands is already over 1 at 0.3 eV, the lowest energy that is looked at, so no onset is given. A clear window, in which it stays under 1 just above the plasmon, is looked for only where the plasmon lies under 5 eV.", "At 633 nm, by axis, ε is 3.3 + 24i across c and −4.0 + 24i along c. Depending on the polarisation, it reflects 55% across c and 60% along c, a contrast of 5 points.", "The absorption of a small sphere of it in water has no strong, clear peak between 0.5 and 5 eV, but rises to 49 μm² per μm³ by 5 eV. The sphere's plasmon needs ε₁ near −3.5 and a small ε₂.", "From 2.50 eV to 3.34 eV, ε₁ is negative for one polarisation and positive for another, and that is the widest of several such stretches. But to count as hyperbolic it has to be larger in size than ε₂ in both, and no such range is 0.05 eV wide. Within that stretch it comes nearest at 3.04 eV, where ε is −3.3 + 18i across c and 5.1 + 20i along c."]}, "run_times": {"this_property": ["r²SCAN single point with independent-particle optics (9 atoms, 486 k-points, 92 bands, k·p interpolation between the k-points): 42 s on 4 vCPUs (AMD EPYC)."]}}